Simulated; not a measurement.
{"formula": "Ca2Pt6P", "space_group": "C2/m", "property": "electric field gradients and quadrupole couplings", "method": {"name": "r²SCAN", "program": "dft", "known_error": "In our tests on 74 crystals, 83 quadrupole couplings of various elements lay typically 10% from the measured ones, and within 25% four times in five, though small ones can be far off."}, "notes": ["The gradients are for atoms at rest. Vzz is the tensor's principal value of largest size. A coupling is the size of eQVzz/h, for the isotope's tabulated quadrupole moment Q (Stone, IAEA, INDC(NDS)-0833, 2021). A site's number counts its element's sites in the structure's order.", "Spin–orbit coupling is left out, which can move the gradients at and beside Pt. In our tests it moved some heavy elements' by next to nothing, and Bi's in Bi₂Se₃ by over half."], "caution": "Some of these results are doubtful; see the notes after them.", "structure": {"cell": {"a": 9.698, "b": 5.589, "c": 5.993, "beta": 105.12}, "sites": [["Ca", "4i", 0.3608, 0, 0.1548], ["Pt", "4i", 0.1175, 0, 0.7031], ["Pt", "8j", 0.1372, 0.2535, 0.3008], ["P", "2a", 0, 0, 0]], "relaxed_in": "r²SCAN", "starting_structure": "a calculated one from the Alexandria database"}, "values": {"sites": {"Ca": {"Vzz_1e21_V_per_m2": 0.88, "asymmetry": 0.0, "Vzz_axis": "at 74° to its shortest bond (to Pt)", "isotope": "43Ca", "quadrupole_coupling_size_MHz": 0.867, "highest_NQR_line_MHz": 0.186}, "Pt1": {"Vzz_1e21_V_per_m2": null}, "Pt2": {"Vzz_1e21_V_per_m2": null}, "P": {"Vzz_1e21_V_per_m2": -2.54, "asymmetry": 0.49}}}, "ground_state": {"method": "r²SCAN", "program": "dft", "energy_above_hull_meV_per_atom": 61, "magnetic_order": "none"}, "notes_on_the_results": {"notes": ["In 10²¹ V/m², Vzz comes out as −14.9 (asymmetry 0.60) at Pt1 and −20.0 (asymmetry 0.61) at Pt2. That isn't given as a value, since it's what is left of large parts that cancel, on which our codes have disagreed.", "At P, a coarser mesh of k-points may change the gradient by up to a quarter, or by 0.04 × 10²¹ V/m² where it is small."]}, "run_times": {"this_property": ["r²SCAN single point with electric field gradients, 2 runs (9 atoms): 15 s (1,296 k-points) and 38 s (2,700 k-points) on 16 vCPUs (AMD EPYC)."]}}